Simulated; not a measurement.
{"material": "amorphous SiO₂/largely crystalline HfO₂ with an oxide layer of 75% Ba and 25% Ti", "family": "dipole layers between amorphous silica and largely crystalline hafnia", "design": {"dopant": "Ba", "codopant": "Ti", "share": 25}, "added_cations_1e14_per_cm2": {"Ba": 5.44, "Ti": 1.81}, "method": "Learned potentials made this structure. NEP89 quenched the two films, and PET-MAD relaxed them, and then, with every mass set to 25 u, melted the middle of the stack at 5000 K, held it at 3200 K for 4.5 ps, cooled it to 1400 K in 9 ps and then to 100 K, and relaxed it. r²SCAN at 500 eV (PAW, Γ point, dipole correction) then relaxed it for up to 12 steps, towards 0.12 eV/Å. Atoms tagged 0 stayed where the potentials put them, and those tagged 2 moved as one body. The undoped stacks' and crystalline oxides' values were calculated beforehand in the DFT code, with the same PAW files. A threshold shift is the vacuum step of a blank, which is the same stack with a layer of HfO₂, less this stack's.", "check_against_measurements": "This method missed its check: for six elements, differences between mean shifts were 0.32 V off, where 0.25 was allowed and predicting no change gives 0.44. That supports a large change's direction, and not its size. The other quantities are unchecked. No measured shift was compared for Ba. Measured with Ti alone, in other stacks: about +0.25 V for 1 nm of its oxide (Maeng et al., Applied Physics Letters 96, 082905, 2010).", "limits": "There is no silicon channel, gate metal or fixed charge, and the layer was put at the interface by hand. The potentials have no explicit long-range electrostatics. PET-MAD's energies favour large dipoles more than r²SCAN's do, so it probably exaggerates differences between layers. The slab's free faces can set its gap. The melt's height is fixed by an assumed volume for each oxide, which the added thickness mostly repeats.", "note": "This is one small glass. Its step scatters from glass to glass by 0.6 to 1.2 V, depending on the layer, so only the mean of many is a prediction. A state's shares are as the DFT code divides it among the atoms, and another division would give other shares.", "zero_of_the_shifts": "The blank only adds HfO₂ to HfO₂, which should shift nothing, yet its vacuum step lies 0.26 ± 0.05 V from that of the stack with no layer, for an unknown cause. So the zero of these shifts is unsure by about that much, and those from the blank were mostly more negative than the measured ones.", "threshold_shift_of_all_cells_V": {"mean": -1.033, "standard_error": 0.081, "cells": 127, "mean_from_the_stack_with_no_layer": -0.768}, "r2SCAN": {"vacuum_step_hafnia_less_silica_eV": -0.225, "slab_gap_eV": 3.064, "highest_filled_state_shares": {"O": 0.95, "Si": 0.01, "Hf": 0.03, "Ba": 0.01, "Ti": 0.0}, "lowest_empty_state_shares": {"O": 0.2, "Si": 0.02, "Hf": 0.01, "Ba": 0.0, "Ti": 0.77}, "threshold_shift_V": -1.604, "largest_force_left_eV_per_angstrom": 0.18, "dopants": {"Ba": {"effective_coordination_number": 5.15, "oxygen_bond_angstrom": 2.691, "share_of_its_oxygens_on_Si": 0.59, "share_of_its_oxygens_on_Hf": 0.45}, "Ti": {"effective_coordination_number": 4.24, "oxygen_bond_angstrom": 1.843, "share_of_its_oxygens_on_Si": 0.62, "share_of_its_oxygens_on_Hf": 0.38}}, "Si_O_Si_bridges": 40, "oxygens_on_one_Si": 16, "O_O_bonds": 0}, "structure_from_the_learned_potentials": {"cell_angstrom": [10.5, 10.5, 29.0], "elements": "O O Si O O Si O O O O Si Si O Si O O Si Si Si O Si O O O Si Si O O O O Si Si O O O O Si O O O O O Si O Si Si O Si O O O O Si O O O O O O O O Si O Si Si Si O O Si O O O O O Hf O O O O O O Hf Hf Hf Hf O Hf Hf O O O O O O O Hf O Hf O O O O O O Hf O Hf Hf O O Hf O Hf O O O O O Hf Hf Hf O O Hf O O O Hf O O O Hf Hf O O Hf O O O O Hf Hf O O Ba O O Ti O Ba Ti Ba Ba O O Ba O O O O O Ba", "tags": "100111001101111001110010100101000110100000010100001100010110011111110101211221212111122111112222212112211222112221221111111122221112212212112222111111111111111111", "positions_angstrom": [[7.46, 5.427, 10.571], [4.109, 6.675, 7.171], [1.584, 4.051, 7.694], [8.658, 9.619, 12.243], [2.158, 5.156, 16.396], [8.967, 4.746, 10.563], [2.352, 7.379, 5.418], [8.678, 5.124, 7.312], [2.157, 0.908, 9.561], [8.924, 3.572, 9.434], [1.629, 8.667, 6.139], [1.296, 5.615, 10.251], [3.137, 4.9, 13.879], [2.101, 8.409, 9.299], [6.196, 3.138, 9.717], [1.655, 8.47, 7.765], [7.398, 9.168, 8.228], [2.327, 6.109, 13.164], [8.52, 10.421, 10.88], [5.544, 2.38, 12.144], [3.836, 0.393, 5.996], [2.869, 3.189, 7.226], [3.139, 7.446, 12.96], [0.127, 3.354, 7.53], [1.002, 0.273, 10.574], [7.943, 5.652, 5.948], [7.91, 9.407, 5.128], [1.076, 9.158, 10.311], [6.96, 10.434, 7.307], [9.925, 0.633, 10.344], [5.672, 6.67, 7.591], [6.789, 10.482, 5.686], [5.194, 10.15, 5.446], [3.537, 9.214, 9.46], [4.87, 4.852, 11.159], [5.534, 3.272, 6.353], [0.793, 5.395, 15.498], [0.074, 8.82, 5.651], [6.182, 8.06, 8.287], [6.534, 6.389, 6.26], [7.602, 4.289, 5.075], [2.514, 9.981, 5.744], [3.943, 3.288, 5.997], [4.894, 0.824, 10.084], [9.007, 8.393, 5.853], [2.404, 1.042, 13.352], [3.984, 0.674, 7.602], [2.973, 6.073, 6.165], [8.116, 2.613, 6.978], [3.692, 1.853, 5.242], [5.387, 4.267, 14.103], [1.71, 4.361, 9.311], [9.042, 3.619, 7.826], [3.614, 4.779, 5.343], [7.008, 1.477, 5.042], [1.667, 5.436, 11.812], [8.846, 6.849, 5.3], [9.263, 4.372, 12.062], [10.16, 5.85, 10.147], [8.65, 8.45, 7.452], [5.913, 5.393, 8.559], [3.646, 0.343, 9.145], [7.436, 1.144, 10.973], [7.454, 3.794, 16.467], [6.02, 1.868, 10.703], [6.055, 4.736, 10.038], [7.726, 4.956, 15.291], [3.064, 2.488, 12.92], [7.038, 2.917, 5.812], [7.847, 9.477, 9.721], [1.665, 5.462, 6.916], [1.376, 1.106, 14.581], [0.5, 6.006, 23.952], [10.292, 6.25, 16.406], [8.201, 4.222, 19.685], [8.14, 7.747, 21.943], [5.42, 0.752, 22.138], [0.286, 4.009, 14.934], [8.184, 2.495, 23.897], [4.0, 9.436, 20.344], [0.494, 2.506, 23.957], [2.685, 0.871, 19.902], [5.278, 9.458, 18.753], [10.444, 6.162, 18.427], [5.461, 6.109, 18.47], [0.493, 9.508, 23.958], [6.892, 4.246, 23.524], [7.872, 7.792, 19.865], [9.122, 0.569, 18.366], [9.164, 7.818, 18.308], [1.074, 6.468, 14.207], [6.781, 2.614, 19.334], [8.14, 4.244, 21.939], [8.184, 9.492, 23.903], [5.419, 4.251, 22.134], [1.642, 7.757, 23.529], [0.169, 0.754, 22.141], [5.048, 2.222, 18.072], [2.89, 7.763, 21.942], [3.497, 2.522, 16.624], [7.258, 4.747, 17.821], [8.14, 0.743, 21.945], [5.419, 7.754, 22.136], [1.756, 2.574, 19.382], [3.898, 4.264, 15.904], [0.167, 7.756, 22.142], [4.304, 2.502, 22.424], [6.89, 7.747, 23.527], [6.736, 9.608, 20.112], [0.166, 9.968, 16.672], [1.64, 0.756, 23.532], [8.189, 5.991, 23.898], [9.555, 2.501, 22.426], [1.622, 5.766, 19.623], [5.743, 2.5, 23.952], [2.935, 9.508, 23.902], [3.475, 10.357, 13.517], [6.798, 5.968, 19.953], [2.892, 4.217, 19.815], [2.658, 7.715, 19.741], [10.414, 9.421, 18.568], [3.822, 0.506, 18.297], [6.512, 7.894, 18.209], [7.869, 0.924, 19.816], [2.891, 4.254, 21.938], [2.94, 6.006, 23.893], [2.938, 2.509, 23.9], [9.557, 6.0, 22.425], [4.092, 6.063, 20.228], [9.276, 9.411, 20.358], [4.169, 2.45, 20.224], [9.553, 9.503, 22.429], [6.889, 0.746, 23.529], [9.133, 2.478, 20.384], [5.747, 6.0, 23.948], [4.307, 6.003, 22.42], [9.313, 6.1, 20.257], [0.169, 4.251, 22.14], [5.922, 3.149, 16.424], [1.507, 9.778, 19.78], [1.645, 4.254, 23.527], [4.303, 9.504, 22.427], [5.742, 9.499, 23.955], [2.89, 0.76, 21.945], [4.996, 8.843, 12.229], [6.643, 7.196, 13.752], [1.268, 7.825, 18.268], [4.381, 3.727, 12.652], [6.296, 0.518, 17.882], [9.103, 7.035, 12.922], [6.238, 5.803, 14.757], [8.13, 10.498, 16.156], [9.748, 2.404, 13.436], [9.776, 4.283, 18.438], [1.348, 0.737, 12.062], [2.11, 9.01, 15.513], [8.455, 2.57, 16.17], [5.164, 5.963, 16.259], [4.023, 7.788, 18.277], [2.172, 6.88, 9.742], [4.256, 4.354, 18.248], [0.598, 2.328, 16.973]]}, "structure_after_r2SCAN": {"cell_angstrom": [10.5, 10.5, 29.0], "elements": "O O Si O O Si O O O O Si Si O Si O O Si Si Si O Si O O O Si Si O O O O Si Si O O O O Si O O O O O Si O Si Si O Si O O O O Si O O O O O O O O Si O Si Si Si O O Si O O O O O Hf O O O O O O Hf Hf Hf Hf O Hf Hf O O O O O O O Hf O Hf O O O O O O Hf O Hf Hf O O Hf O Hf O O O O O Hf Hf Hf O O Hf O O O Hf O O O Hf Hf O O Hf O O O O Hf Hf O O Ba O O Ti O Ba Ti Ba Ba O O Ba O O O O O Ba", "tags": "100111001101111001110010100101000110100000010100001100010110011111110101211221212111122111112222212112211222112221221111111122221112212212112222111111111111111111", "positions_angstrom": [[7.457, 5.412, 10.544], [4.109, 6.675, 7.171], [1.584, 4.051, 7.694], [8.709, 9.764, 12.272], [2.18, 5.141, 16.34], [8.99, 4.806, 10.524], [2.352, 7.379, 5.418], [8.678, 5.124, 7.312], [2.176, 0.866, 9.538], [8.938, 3.593, 9.432], [1.629, 8.667, 6.139], [1.326, 5.631, 10.216], [3.05, 4.638, 13.787], [2.161, 8.383, 9.279], [6.222, 3.11, 9.621], [1.655, 8.47, 7.765], [7.398, 9.168, 8.228], [2.584, 6.036, 13.075], [8.564, 10.411, 10.84], [5.728, 2.409, 12.111], [3.836, 0.393, 5.996], [2.869, 3.189, 7.226], [3.77, 7.052, 12.83], [0.127, 3.354, 7.53], [1.003, 0.212, 10.511], [7.943, 5.652, 5.948], [7.91, 9.407, 5.128], [1.148, 9.097, 10.318], [6.96, 10.434, 7.307], [9.95, 0.547, 10.177], [5.672, 6.67, 7.591], [6.789, 10.482, 5.686], [5.194, 10.15, 5.446], [3.593, 9.195, 9.417], [4.847, 4.791, 11.032], [5.534, 3.272, 6.353], [0.969, 5.577, 15.334], [0.074, 8.82, 5.651], [6.182, 8.06, 8.287], [6.534, 6.389, 6.26], [7.602, 4.289, 5.075], [2.514, 9.981, 5.744], [3.943, 3.288, 5.997], [4.922, 0.826, 10.073], [9.007, 8.393, 5.853], [2.499, 1.05, 13.117], [3.984, 0.674, 7.602], [2.973, 6.073, 6.165], [8.116, 2.613, 6.978], [3.692, 1.853, 5.242], [5.392, 4.42, 13.897], [1.729, 4.347, 9.308], [9.042, 3.619, 7.826], [3.614, 4.779, 5.343], [7.008, 1.477, 5.042], [1.694, 5.53, 11.782], [8.846, 6.849, 5.3], [9.304, 4.43, 12.019], [10.199, 5.869, 10.075], [8.65, 8.45, 7.452], [5.913, 5.393, 8.559], [3.674, 0.331, 9.146], [7.51, 1.158, 10.815], [7.523, 3.987, 16.159], [6.085, 1.866, 10.644], [6.088, 4.693, 9.989], [7.706, 5.178, 14.991], [3.15, 2.395, 12.433], [7.038, 2.917, 5.812], [7.825, 9.423, 9.74], [1.665, 5.462, 6.916], [1.632, 1.326, 14.427], [0.622, 6.173, 23.654], [10.414, 6.509, 16.105], [8.32, 4.38, 19.388], [8.262, 7.914, 21.646], [5.542, 0.919, 21.841], [0.275, 4.353, 14.616], [8.306, 2.663, 23.6], [4.11, 9.589, 20.055], [0.617, 2.673, 23.659], [2.81, 1.033, 19.616], [5.415, 9.611, 18.488], [10.574, 6.33, 18.161], [5.581, 6.262, 18.198], [0.615, 9.676, 23.661], [7.014, 4.414, 23.227], [7.993, 7.95, 19.577], [9.245, 0.744, 18.041], [9.278, 7.979, 18.015], [1.512, 6.684, 14.159], [6.913, 2.779, 19.057], [8.262, 4.412, 21.642], [8.306, 9.659, 23.606], [5.541, 4.419, 21.837], [1.764, 7.924, 23.232], [0.292, 0.921, 21.843], [5.192, 2.352, 17.84], [3.012, 7.93, 21.645], [3.624, 2.585, 16.402], [7.368, 4.919, 17.528], [8.262, 0.911, 21.647], [5.541, 7.922, 21.839], [1.879, 2.74, 19.102], [3.994, 4.327, 15.731], [0.29, 7.924, 21.845], [4.426, 2.67, 22.126], [7.013, 7.914, 23.23], [6.856, 9.763, 19.845], [0.266, 10.111, 16.355], [1.762, 0.924, 23.235], [8.311, 6.158, 23.6], [9.677, 2.668, 22.129], [1.743, 5.94, 19.356], [5.865, 2.667, 23.654], [3.058, 9.675, 23.605], [3.521, 10.315, 13.241], [6.925, 6.12, 19.675], [2.998, 4.382, 19.526], [2.79, 7.885, 19.454], [10.511, 9.586, 18.258], [3.97, 0.634, 18.032], [6.631, 8.039, 17.942], [8.013, 1.076, 19.52], [3.013, 4.422, 21.641], [3.063, 6.174, 23.596], [3.06, 2.677, 23.603], [9.679, 6.168, 22.128], [4.215, 6.236, 19.921], [9.39, 9.602, 20.045], [4.292, 2.613, 19.922], [9.675, 9.671, 22.132], [7.011, 0.914, 23.232], [9.26, 2.641, 20.073], [5.869, 6.168, 23.651], [4.43, 6.171, 22.123], [9.445, 6.271, 19.953], [0.291, 4.419, 21.843], [6.013, 3.31, 16.166], [1.614, 9.979, 19.444], [1.767, 4.421, 23.23], [4.425, 9.671, 22.13], [5.864, 9.667, 23.658], [3.012, 0.928, 21.648], [5.234, 8.849, 12.009], [6.762, 7.429, 13.614], [1.393, 7.996, 17.986], [4.432, 3.685, 12.49], [6.452, 0.67, 17.621], [9.31, 6.738, 13.334], [6.172, 6.017, 14.477], [8.219, 10.662, 15.824], [9.925, 2.447, 13.293], [9.894, 4.463, 18.12], [1.274, 0.694, 12.005], [2.376, 9.194, 15.487], [8.543, 2.782, 15.836], [5.183, 6.138, 16.021], [4.13, 7.976, 17.971], [2.255, 6.846, 9.672], [4.383, 4.491, 17.979], [0.677, 2.512, 16.742]]}, "run_times": ["melt and quench of 2 cells with the learned potential PET-MAD, 64 runs (162 atoms): 2,388 to 5,431 s each on 4 vCPUs (AMD EPYC, Intel Xeon).", "r²SCAN relaxation, 127 runs (162 atoms): 102 to 823 s each on 16 vCPUs (AMD EPYC, Intel Xeon).", "HSE06 single point, 4 runs (162 atoms): 502 to 1,070 s each on 16 vCPUs (AMD EPYC, Intel Xeon)."]}